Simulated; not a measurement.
{"formula": "Ba4Sb2N", "space_group": "I4/mmm", "property": "magnetocrystalline anisotropy and orbital moments", "method": {"name": "r²SCAN with spin–orbit coupling, in the projected form, by second variation, summed by tetrahedra", "program": "dft", "known_error": "On 20 ferromagnetic metals in our tests, given their measured structures and orders, it had the measured easy direction for 16 and the anisotropy constant within a factor of two for 10, but another order can reverse its sign. r²SCAN has no unique form for spins that can tilt. On 60 random magnets with small cells, in the DFT code but with smearing, older PAW data and coarser k-meshes, the spin–orbit part in its multicollinear form, which we trust less, differed from the projected form's by a median of 21%, and had the other sign for 6. In the projected form, second variation came within 10% of self-consistent runs for 56 of the 58 of those that had both."}, "notes": ["These values belong to the calculated collinear order, which may well not be the real one, and another order would have others.", "The anisotropy is for 0 K, and includes the dipolar energy. We haven't tested the orbital moments against measurements.", "An element's sites are numbered as they come in the structure.", "The remaining notes are on the crystal's structure and ground state.", "r²SCAN+rVV10 can give a metal moments that are too large, or that the real one lacks, and can choose the wrong order."], "caution": "The crystal's structure or ground state is in some doubt; see the notes after the results.", "structure": {"cell": {"a": 5.267, "c": 18.321}, "sites": [["Ba", "4c", 0, 0.5, 0], ["Ba", "4e", 0, 0, 0.1694], ["Sb", "4e", 0, 0, 0.3621], ["N", "2a", 0, 0, 0]], "relaxed_in": "r²SCAN+rVV10", "starting_structure": "a calculated one from the Alexandria database"}, "values": {"anisotropy_constant_MJ_per_m3": 0.034, "anisotropy_energy_meV_per_magnetic_atom": 0.053, "easy_axis": "c", "direction_is_clear_of_the_k_point_error": true, "orbital_moments_μB": {"spins along c": {"Ba1": 0.005, "N": -0.021}, "spins along a": {"Ba1": 0.002, "N": -0.007}}}, "ground_state": {"method": "r²SCAN+rVV10", "program": "dft", "energy_above_hull_meV_per_atom": 85, "magnetic_order": "ferromagnetic", "kind_of_order_is_decided_in_this_method": false}, "notes_on_the_results": {"notes": ["Spin–orbit coupling is added to the collinear state by second variation. In r²SCAN the spin moments within atomic spheres are N 0.71 μB.", "The easy axis is c. Spins at right angles to it, along a, cost 0.053 meV per magnetic atom more, so K = 0.0337 MJ/m³, to within about 0.0129 from the k-points and how they are summed.", "In meV per magnetic atom, the energy along a less that along c is made of +0.079 from spin–orbit coupling in second variation with smearing, −0.024 from removing the smearing and −0.001 from the dipolar fields between the atoms (without a sample's shape). Half the change in each element's spin–orbit energy is Ba +0.063, Sb −0.001, N +0.002. That splits what two elements cause together equally between them, and would add up to the first part if second order were exact.", "Orbital moments are means over a site's atoms, projected on orthogonalised (Löwdin) atomic orbitals, in second variation, and positive where parallel to the atom's spin.", "The dipolar part is summed over the spin density of the run without spin–orbit coupling. It leaves out each atom's field on itself, taking an atom to be all the points that lie nearest to it.", "In its projected form, r²SCAN sees the spin density only along the direction that is being tested, so a tilt of the spins away from that direction has no exchange field.", "The finest k-mesh has 1,176 points. The directions' energies are summed on it by tetrahedra, which have no smearing but converge more slowly with the k-mesh. The density, the spin and orbital moments and the elements' shares have a Gaussian smearing of 0.1 eV. The PAW data and the cutoff, of 561 eV, are the defaults of the DFT code.", "The remaining notes are on the crystal's structure and ground state.", "The magnetic order is undecided, since the lowest states are too close to rank with confidence."]}, "run_times": {"this_property": ["r²SCAN single point (7 atoms, 147 k-points, spin-polarised): 14 s on 4 vCPUs (Intel Xeon).", "NumPy and SciPy, dipolar sum over the spin density: 5 s on 4 vCPUs (Intel Xeon).", "r²SCAN single point with force-theorem magnetic anisotropy, continued from the converged state (7 atoms, 147 k-points, 1,176-point k-mesh for the non-self-consistent bands, spin-polarised): 99 s on 4 vCPUs (Intel Xeon).", "Together these used 7.9 vCPU-minutes."]}}